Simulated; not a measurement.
{"formula": "CrCo2Ni5", "space_group": "Pbam", "property": "plasma frequency and Fermi velocity", "method": {"name": "r²SCAN", "program": "The DFT code and BoltzTraP2 26.3.1", "known_error": "In our tests on 28 metals, its plasma frequencies missed the measured ones by 13% in the median and were mostly too high, most of all in the magnets Fe and FeSn, at 1.7 and 2.6 times the measured."}, "notes": ["BoltzTraP2 interpolated the bands from 3591 irreducible k-points. The sums over the Fermi surface are at 300 K, without spin–orbit coupling. The plasma frequency is Drude's, unscreened. All electrons are taken to have one mean free path λ, which isn't calculated. Correlations that make electrons heavier are left out.", "These are the figures of the magnetic order that is given, and can change much with that order.", "The remaining notes are on the crystal's structure and ground state.", "r²SCAN puts the magnetic metals Cr, Fe and Co too low in energy beside many of their compounds, so one that has been made can seem unstable, most of all where that element is among its competing phases.", "r²SCAN can give a metal moments that are too large, or that the real one lacks, and can choose the wrong order."], "structure": {"cell": {"a": 5.056, "b": 10.112, "c": 3.414}, "sites": [["Cr", "2a", 0, 0, 0], ["Co", "4h", 0.2571, 0.1278, 0.5], ["Ni", "2c", 0, 0.5, 0], ["Ni", "4g", -0.0033, 0.7513, 0], ["Ni", "4h", 0.2478, 0.3746, 0.5]], "relaxed_in": "r²SCAN", "starting_structure": "a calculated one from the Alexandria database"}, "values": {"plasma_frequency_eV": 4.19, "rms_fermi_velocity_1e5_m_per_s": 2.57, "resistivity_times_mean_free_path_1e-16_ohm_m2": 8.87, "lowest_plasma_frequency_eV": 3.65, "highest_plasma_frequency_eV": 4.85, "resistivity_times_mean_free_path_along_best_axis_1e-16_ohm_m2": 6.56, "resistivity_times_mean_free_path_along_worst_axis_1e-16_ohm_m2": 11.7, "spin_polarisation_of_current_percent": 17}, "ground_state": {"method": "r²SCAN", "program": "dft", "energy_above_hull_meV_per_atom": 92, "magnetic_order": "ferrimagnetic"}, "notes_on_the_results": {"notes": ["The plasma frequency is 4.85 eV along c, 3.98 along a and 3.65 along b, with a root mean square of 4.19.", "The resistivity times λ is 6.56 × 10⁻¹⁶ Ω m² along c, 9.95 along a and 11.7 along b, with a harmonic mean of 8.87.", "The mean plasma frequency is 3.20 eV for the majority spin and 2.70 eV for the minority spin, which add in squares. In these sums the two spins have 0.20 and 0.92 states per eV and atom, with root-mean-square velocities of 4.68 and 1.82 × 10⁵ m/s. With one relaxation time, the current's spin polarisation is 17%, in favour of the majority spin."]}, "run_times": {"this_property": ["r²SCAN single point with band energies, 31 runs (16 atoms, 512 k-points, spin-polarised): from 54 s (bands at 160 k-points) to 2.5 min (bands at 264 k-points) on 16 vCPUs (Intel Xeon), summing to 50 min.", "BoltzTraP2, band interpolation and Boltzmann transport, 4 runs (16 atoms): from 10 s (28 bands, 88 irreducible k-points) to 19 s (30 bands, 1,330 irreducible k-points) on 4 vCPUs (Intel Xeon), summing to 53 s.", "BoltzTraP2, band interpolation and Boltzmann transport (16 atoms, 30 bands, 3,591 irreducible k-points): 57 s on 32 vCPUs (AMD EPYC).", "Together these used 14 vCPU-hours."]}}